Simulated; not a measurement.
{"formula": "KRhSnO4", "space_group": "Imma", "property": "band gap", "method": {"name": "HSE06, without phonons or spin–orbit coupling, but for the values that name the coupling", "program": "dft", "known_error": "In our tests on 13 compounds of Ru, Rh or Os without moments, to which it gave under 2.3 eV, HSE06's gap was always wider than the measured one, by 0.35 eV on average."}, "notes": ["If this gap lies between the filled and the empty d levels of Rh, excitations within that shell can absorb light far below it.", "HSE06's band edges were sought on its k-mesh, at points where the ground state's bands lie at or near their edges, and where its own levels pointed to a narrower gap. So a place that symmetry doesn't fix is usually taken from those bands, and is only rough.", "The change that spin–orbit coupling makes to the gap is from HSE06 made self-consistent with it.", "Coordinates of k are in the reciprocal axes of the conventional cell."], "values": {"band_gap_eV": 3.07, "gap_type": "indirect", "valence_top_at": "near k = (0.24, 0.5, 0.5)", "conduction_bottom_at": "zone-boundary point k = (0, 0, 1)", "least_direct_gap_eV": 3.16, "least_direct_gap_at": "zone-boundary point k = (0, 0, 1)", "band_gap_with_spin_orbit_eV": 3.08, "least_direct_gap_with_spin_orbit_eV": 3.14}, "structure": {"cell": {"a": 6.608, "b": 6.543, "c": 9.057}, "sites": [["K", "4e", 0, 0.25, 0.625], ["Rh", "4c", 0.25, 0.25, 0.25], ["Sn", "4a", 0, 0, 0], ["O", "8h", 0, 0.0559, 0.2276], ["O", "8i", 0.2026, 0.25, 0.0213]], "relaxed_in": "r²SCAN", "starting_structure": "a guess, made by putting other elements into a structure that a learned potential had relaxed, and scaling its cell"}, "ground_state": {"method": "r²SCAN", "program": "dft", "energy_above_hull_meV_per_atom": 135, "band_gap_eV": 1.64, "band_gap_with_spin_orbit_eV": 1.63, "magnetic_order": "none"}, "run_times": {"this_property": ["HSE06 single point with band energies, 2 runs (14 atoms): 6 s (3×3×3 k-mesh, bands at 2 k-points) and 45 s (48 k-points, bands at 6 k-points) on 16 vCPUs.", "HSE06+SOC single point with band energies (14 atoms, 3×3×3 k-mesh, bands at 2 k-points): 2.6 min on 16 vCPUs (Intel Xeon).", "Together these used 56 vCPU-minutes."]}}